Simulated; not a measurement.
{"formula": "RuIrGaAl", "space_group": "Pmmm", "property": "orbital make-up of the electronic states", "method": {"name": "r²SCAN, with Löwdin's projections of the states", "program": "our DFT code", "known_error": "In our tests on 61 crystals, our DFT code and VASP agreed within 0.05 eV on a centre and 1 point on a share nine times in ten, but another choice of orbitals often changes a share by 10 to 60% of itself, and typically moves a centre by 0.1 eV, or by 0.3 for an early metal's d and 0.7 for a metal's p."}, "notes": ["Our DFT code projects the states on free atoms' orbitals, made orthogonal by Löwdin's method, and our own script averages over energy, so counts and shares are approximate.", "A shell's centre is the mean energy of the middle 80% of its filled states, over all its element's atoms, and its marks are the means around their 10% and 90% points. Its count includes its share of the bonds, so a formally empty shell has one too.", "Energies are from the Fermi level, and states are counted down to −12 eV, or −17 for Ga 4s, Ga 4p and Al 3p. A shell may have gaps between its marks, so its centre is a mean and needn't be a level. Weight in a distant band can pull a mark far out, and the centre too.", "Densities of states are of both spins, and are converged to about 5%, except beside narrow peaks and in dips. Those at the Fermi level are averaged over about 0.1 eV, so beside a steep edge they take in its tail.", "The rest of the states lies in shells that aren't named, such as most elements' outer s, or in no orbital, as between the atoms. Most metals' empty p shells aren't projected on, so their neighbours' counts and shares take in part of that weight.", "These states are calculated without spin–orbit coupling, which would split Ir 5d."], "structure": {"cell": {"a": 3.002, "b": 4.218, "c": 4.244}, "sites": [["Ru", "1a", 0, 0, 0], ["Ir", "1g", 0, 0.5, 0.5], ["Ga", "1f", 0.5, 0.5, 0], ["Al", "1d", 0.5, 0, 0.5]], "relaxed_in": "r²SCAN", "starting_structure": "a calculated one from the Alexandria database"}, "values": {"filled_shells": {"Ru 4d": {"electrons_per_atom": 7.6, "centre_eV": -2.06, "lower_mark_eV": -5.1, "upper_mark_eV": -0.4}, "Ir 5d": {"electrons_per_atom": 8.1, "centre_eV": -3.07, "lower_mark_eV": -5.8, "upper_mark_eV": -1.0}, "Ga 4s": {"electrons_per_atom": 0.9, "centre_eV": -7.87, "lower_mark_eV": -10.1, "upper_mark_eV": -4.9}, "Ga 4p": {"electrons_per_atom": 2.1, "centre_eV": -4.37, "lower_mark_eV": -8.1, "upper_mark_eV": -1.3}, "Al 3p": {"electrons_per_atom": 2.0, "centre_eV": -4.38, "lower_mark_eV": -8.5, "upper_mark_eV": -1.3}}, "states_at_the_fermi_level_per_eV_per_atom": 0.29, "mean_states_per_eV_per_atom_in_ranges_from_the_fermi_level": {"−1.5 to 0 eV": 0.91, "−0.3 to 0 eV": 0.61, "0 to 0.3 eV": 0.22, "0 to 1.5 eV": 0.16}, "shares_at_the_fermi_level_percent": {"Ru 4d": 51, "Ir 5d": 24, "Al 3p": 9, "Ga 4p": 8, "Ga 4s": 1, "the rest": 7}, "states_at_the_fermi_level_per_eV_per_atom_of_its_element": {"Ru 4d": 0.59, "Ir 5d": 0.28, "Ga 4s": 0.007, "Ga 4p": 0.094, "Al 3p": 0.11}}, "ground_state": {"method": "r²SCAN", "program": "our DFT code", "energy_above_hull_meV_per_atom": 24, "magnetic_order": "none"}, "notes_on_the_results": {"notes": ["Within 1.5 eV of the Fermi level the density of states, per eV and atom and averaged over about 0.1 eV, is highest (1.23) at the lower end of that range. Within 1.5 eV of the Fermi level it is lowest (0.13) at +0.95 eV."]}, "run_times": {"this_property": ["Our DFT code, r²SCAN single point with density of states (4 atoms, 972 k-points, 5,632-point k-mesh for the density of states): 45 s on 4 vCPUs (Intel Xeon)."]}}